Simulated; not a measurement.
{"formula": "YAl3N4", "space_group": "Cm", "property": "point defect", "of": {"defect": "Si on Al's site", "site": ["Al", "2a", 0.236, 0, 0.8851]}, "method": {"name": "HSE06 supercell at one k-point, with the atoms relaxed from where r²SCAN left them after a search in PBEsol, and corrected for its size, with r²SCAN's changes of energy in a larger supercell of 144 atoms", "program": "VASP 6.6.1, with our DFT code for the band gap and the permittivities, and pydefect 0.10.1 for the correction", "known_error": "Twenty donors' levels were 0.13 eV from measured ones on average, but the eight deeper than 0.1 eV were 0.3 off and the worst 1.2; those tests had no larger supercell and no relaxation in the hybrid."}, "notes": ["Only the nearest neighbours are listed, so longer bonds may be left out. An element's sites are numbered in the order in which the structure lists them.", "The remaining notes are on the crystal's structure and ground state.", "The gap in r²SCAN is typically 20 to 30% too narrow, by our tests."], "caution": "Some of these results are doubtful; see the notes after them.", "values": {"host_band_gap_eV": 3.74, "stable_charges": [1, -1], "transition_levels": [{"charges": "+1/-1", "above_valence_band_eV": 3.47, "below_conduction_band_eV": 0.26}]}, "structure": {"cell": {"a": 11.845, "b": 3.27, "c": 5.734, "beta": 118.32}, "sites": [["Y", "2a", 0, 0, 0], ["Al", "2a", 0.236, 0, 0.8851], ["Al", "2a", 0.4981, 0, 0.4855], ["Al", "2a", 0.7509, 0, 0.4139], ["N", "2a", 0.0531, 0, 0.6809], ["N", "2a", 0.3038, 0, 0.2897], ["N", "2a", 0.5733, 0, 0.2668], ["N", "2a", 0.7878, 0, 0.784]], "relaxed_in": "r²SCAN", "starting_structure": "an ordered model of a disordered alloy, made by putting other elements into a structure from the Materials Project or the Crystallography Open Database and relaxing it with the learned potential PET-OMat"}, "ground_state": {"method": "r²SCAN", "program": "our DFT code", "energy_above_hull_meV_per_atom": 276, "magnetic_order": "none"}, "notes_on_the_results": {"notes": ["Charges from +1 to −1 were calculated, in a supercell of 72 atoms whose images lie 9.8 Å apart. There, at one mean-value k-point, away from Γ, VASP relaxed 46 defect structures with PBEsol, and then, with r²SCAN, the best at each charge that the defect held. A relaxation stops, often at its first step in the second functional, once it is predicted to gain under 4 meV more in the first or 8 meV in the second, and that gain is counted. One that runs out of steps may have up to 50 meV left. The size correction (after Kumagai and Oba) uses a static permittivity of 9.6 to 11.5 by axis. Each of three sites of Al had its own search through the charges. The numbers here are for the site Al1, on which the defect costs least in r²SCAN, to within 0.05 eV, at a charge of −1.", "VASP then relaxed the perfect cell and three of the defect's structures in HSE06, on the same lattice. The perfect cell's atoms moved by up to 0.01 Å, which gained 0.02 eV, and the defect's structures were given the same moves beforehand. The valence-band top is the perfect cell's highest level, moved by r²SCAN's step from its k-point to the true top. The gap of 3.74 eV is HSE06's by our DFT code on r²SCAN's structure, plus the 0.03 eV by which relaxing widened it at the cell's k-point.", "With r²SCAN, VASP also relaxed the states that are stable or nearly so in a larger supercell, of 144 atoms whose images lie 12.4 Å apart, and corrected them likewise. That changed their energies by −0.01 eV at +1, +0.07 eV at 0 and +0.19 eV at −1. HSE06 wasn't run in that cell, and its energies at those charges are given the same changes.", "As the Fermi level rises through the gap, the defect's charge goes from +1 to −1. (+1/−1) lies 3.47 eV above the valence-band top and 0.26 eV below the conduction-band bottom. It takes more than one electron at once (negative U), and there the charge 0 lies 0.23 eV higher by a hydrogen-like estimate.", "Counting from the valence-band top, the study from r²SCAN's energies, in HSE06's gap of 3.71 eV on r²SCAN's structure, has (+1/−1) at 3.51 eV.", "At a charge of +1, it has 4 N at 1.77 to 1.90 Å, where Al had 4 N at 1.91 to 2.07 Å. At a charge of −1, it has 3 N at 1.80 to 1.87 Å, where Al had 4 N at 1.91 to 2.07 Å, and lies 0.3 Å off the site, and one N atom has moved 1.1 Å away from the defect's site.", "The defect's own relaxation in HSE06 gained 0.01 eV at +1, 0.02 eV at 0 and 0.02 eV at −1.", "The levels on the other sites are only for information, and are from r²SCAN's energies in the first supercell, counted from HSE06's valence-band top. On Al2 it costs 0.31 eV less in mid-gap, and has (+1/0) at 3.60 eV. On Al3 it costs 0.10 eV less in mid-gap, and has (+1/0) at 3.61 eV; (0/−1) unsettled at 3.62 eV.", "HSE06 often makes so wide a gap too narrow, by a few tenths of an eV or, in the widest, by over 2 eV, so levels may lie further from one edge or both than is given, and one just inside the true gap may be missed."]}, "run_times": {"this_property": ["Our DFT code, r²SCAN single point (8 atoms, 96 k-points): 4 s on 4 vCPUs (AMD EPYC).", "Our DFT code, HSE06 single point with band energies (8 atoms, 108 k-points, bands at 3 k-points): 39 s on 16 vCPUs (AMD EPYC).", "Our DFT code, r²SCAN single point with band energies (8 atoms, 225 k-points, bands at 4 k-points): 8 s on 4 vCPUs (AMD EPYC).", "Our DFT code, r²SCAN DFPT Γ-point phonons, permittivity and Born charges with their ground state (8 atoms, 96 k-points, further k-points of its own for the field's response): 10 s on 16 vCPUs (AMD EPYC).", "pydefect, finite-size charge corrections, 68 runs: 2 to 3 s each on 4 vCPUs, summing to 2.4 min.", "Its runs, timed or not, include those on the perfect crystal, and the semilocal search for the defect's structures."]}}